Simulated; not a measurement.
{"formula": "Y3SeS2", "space_group": "Immm", "property": "optical response and colour of a metal", "method": {"name": "r²SCAN", "program": "dft", "known_error": "In our tests on 21 metals, its reflectance near 633 nm missed the measured one by 4 percentage points in the median, but by 19 to 28 in copper, TiN and AuAl₂, and in an earlier test by 38 in VN."}, "notes": ["The spectrum is that of independent particles, without local fields or spin–orbit coupling. The free electrons' damping isn't calculated, but taken as 0.1 eV. The transitions between bands are smeared by 0.1 eV, and their lifetimes, which would smooth peaks and dips, are left out.", "A reflectance is a flat surface's at normal incidence, and the colour is that of its mirror reflection in daylight. They and ε are means over polarisations. The film is free-standing and has that mean ε, and the sunlight is AM1.5G. The sphere is far smaller than the wavelength, and a value for a range is a mean over photon energy.", "The lowest plasmon is taken as the first energy at which ε₁ rises through zero with an ε₂ under 2, or under 5 if that zero is sharp. The strongest peak of energy loss can lie far higher."], "caution": "The crystal's structure or ground state is in some doubt; see the notes after the results.", "values": {"unscreened_plasma_energy_of_free_electrons_eV": 5.75, "least_unscreened_plasma_energy_over_polarisations_eV": 4.51, "polarisation_of_plasmon_and_onset": "along b", "lowest_plasmon_eV": 2.86, "interband_onset_eV": null, "width_of_clear_window_above_plasmon_eV": 0.0, "reflectance_percent": {"450 nm": 31, "550 nm": 72, "633 nm": 82, "650 nm": 83}, "permittivity_at_633_nm": {"ε1": -7.0, "ε2": 2.2}, "interband_ε2": {"0.5 eV": 83, "0.75 eV": 17, "1 eV": 6.9, "1.25 eV": 4.0, "1.5 eV": 2.7, "2 eV": 1.7, "3 eV": 1.3, "5 eV": 3.7}, "plasmonic_quality_−ε1/ε2_at_633_nm": 3.2, "colour_CIELAB": {"L*": 87, "a*": -4, "b*": 38, "C*": 38}, "sunlight_absorbed_by_an_opaque_piece_percent": 25, "daylight_through_a_10_nm_film_percent": 76, "width_of_hyperbolic_range_eV": 0.0, "absorption_of_a_small_sphere_in_water_um2_per_um3": {"400 to 700 nm": 62, "700 to 1350 nm": 3.1}, "mean_interband_ε2_from_800_to_2500_nm": 16}, "structure": {"cell": {"a": 3.963, "b": 5.605, "c": 11.898}, "sites": [["Y", "2a", 0, 0, 0], ["Y", "4i", 0, 0, 0.3224], ["Se", "2d", 0.5, 0, 0.5], ["S", "4j", 0.5, 0, 0.1634]], "relaxed_in": "r²SCAN", "starting_structure": "a calculated one from the Alexandria database"}, "ground_state": {"method": "r²SCAN", "program": "dft", "energy_above_hull_meV_per_atom": 19, "magnetic_order": "none"}, "notes_on_the_results": {"notes": ["The free electrons' plasma energy is 5.75 eV (6.0 along a, 6.5 along b and 4.5 along c). The plasmon is given for light polarised along b, where the crystal conducts best. With the transitions between bands, the lowest plasmon lies at 2.86 eV, where that polarisation's ε₁ rises through zero and ε₂, with the free electrons' part, is 1.4. By axis, the lowest plasmons are: 2.94 eV along a, 2.86 eV along b and 3.03 eV along c.", "For light polarised along b, the ε₂ of the transitions between bands is already over 1 at 0.3 eV, the lowest energy that is looked at, so no onset is given. But it falls under 1 higher up. Counting only energies below 5 eV, it stays there longest from 3.51 eV, and that stretch ends at 4.04 eV. It is over 1 at the plasmon, so no clear window, in which it would stay under 1, opens there.", "At 633 nm, depending on the polarisation, it reflects 82% along a, 85% along b and 80% along c, a contrast of 5 points.", "Between 0.5 and 5 eV, a small sphere of it in water absorbs with its most prominent peak at 2.32 eV, where its cross-section for each volume is 144 μm² per μm³ and ε is −3.2 + 1.4i for the polarisation that absorbs most. The sphere's plasmon needs ε₁ near −3.5 and a small ε₂.", "From 2.86 eV to 3.03 eV, ε₁ is negative for one polarisation and positive for another. But to count as hyperbolic it has to be larger in size than ε₂ in both, and no such range is 0.05 eV wide. Within that stretch it comes nearest at 2.93 eV, where ε is −0.05 + 1.5i along a, 0.30 + 1.4i along b and −0.37 + 1.6i along c.", "The remaining notes are on the crystal's structure and ground state.", "Another structure of this formula, one from OQMD in space group P-3m1, lies 6 meV per atom below the crystal."]}, "run_times": {"this_property": ["r²SCAN single point with independent-particle optics (6 atoms, 480 k-points, 240-point k-mesh for the optics, 85 bands, k·p interpolation between the k-points): 56 s on 4 vCPUs (Intel Xeon)."]}}